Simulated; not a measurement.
{"formula": "LiPuO2", "space_group": "P2_1/c", "property": "electric field gradients and quadrupole couplings", "method": {"name": "r²SCAN+U (U = 1 eV on Pu)", "program": "dft", "known_error": "In our tests on 74 crystals, none a known magnet or with a U, 83 quadrupole couplings lay typically 10% from the measured ones, but small ones can be far off, and in four salts with nearly degenerate d orbitals Fe's Mössbauer splittings were mostly 1.6 to 3 times too large."}, "notes": ["The gradients are for atoms at rest. Vzz is the tensor's principal value of largest size. A coupling is the size of eQVzz/h, for the isotope's tabulated quadrupole moment Q (Stone, IAEA, INDC(NDS)-0833, 2021). A site's number counts its element's sites in the structure's order.", "Spin–orbit coupling is left out, which can move the gradients at and beside Pu. In our tests it moved some heavy elements' by next to nothing, and Bi's in Bi₂Se₃ by over half.", "The gradients are those of the magnetic state, whose order, uneven filling of the orbitals or slight distortion can give a site a gradient or an asymmetry that the structure's symmetry forbids. Where it makes a site's atoms differ, the largest is given. An NQR line leaves out the hyperfine field of that order, which would split it.", "The remaining notes are on the crystal's structure and ground state.", "With spin–orbit coupling a gap in r²SCAN+U is usually too narrow, so it needn't be nearer the real one than the gap without.", "r²SCAN+U can choose the wrong magnetic order, or give one to a crystal that really has none."], "caution": "Some of these results are doubtful; see the notes after them.", "structure": {"cell": {"a": 6.508, "b": 6.092, "c": 6.761, "beta": 120.56}, "sites": [["Li", "4e", 0.183, 0.1692, 0.397], ["Pu", "4e", 0.2768, 0.6385, 0.5417], ["O", "4e", 0.0517, 0.5974, 0.7313], ["O", "4e", 0.4673, 0.1965, 0.112]], "relaxed_in": "r²SCAN+U (U = 1 eV on Pu)", "starting_structure": "a calculated one from the Alexandria database"}, "values": {"sites": {"Li": {"Vzz_1e21_V_per_m2": 0.41, "asymmetry": 0.58, "Vzz_axis": "at 89° to its shortest bond (to O)", "isotope": "7Li", "quadrupole_coupling_size_MHz": 0.401, "highest_NQR_line_MHz": 0.211}, "Pu": {"Vzz_1e21_V_per_m2": null}, "O1": {"Vzz_1e21_V_per_m2": 0.4, "asymmetry": 0.98, "isotope": "17O", "quadrupole_coupling_size_MHz": 0.248, "highest_NQR_line_MHz": 0.066}, "O2": {"Vzz_1e21_V_per_m2": -1.27, "asymmetry": 0.51, "isotope": "17O", "quadrupole_coupling_size_MHz": 0.787, "highest_NQR_line_MHz": 0.226}}}, "ground_state": {"method": "r²SCAN+U", "program": "dft", "energy_above_hull_meV_per_atom": 33, "magnetic_order": "antiferromagnetic"}, "notes_on_the_results": {"notes": ["In 10²¹ V/m², Vzz comes out as −19.1 (asymmetry 0.95) at Pu. That isn't given as a value, since the f shell may be partly filled, and this calculation can't be relied on for which of its orbitals are filled.", "Where the asymmetry is near 1, Vzz's sign and axis say little.", "The remaining notes are on the crystal's structure and ground state.", "The ground state's moments on plutonium are the spins alone, without the orbital moments that spin–orbit coupling brings. The real moments on plutonium, and their order, may be quite different, or they may vanish.", "The electrons with a U may settle in several states, and this is the lowest that a search found in this cell."]}, "run_times": {"this_property": ["r²SCAN+U single point with electric field gradients (32 atoms, 90 k-points, spin-polarised): 62 s on 16 vCPUs (Intel Xeon)."]}}